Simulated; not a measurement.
{"formula": "Nb4C3S", "space_group": "P6_3/mmc", "property": "plasma frequency and Fermi velocity", "method": {"name": "r²SCAN", "program": "The DFT code and BoltzTraP2 26.3.1", "known_error": "In our tests on 28 metals, its plasma frequencies missed the measured ones by 13% in the median and were mostly too high, most of all in the magnets Fe and FeSn, at 1.7 and 2.6 times the measured."}, "notes": ["BoltzTraP2 interpolated the bands from 10440 irreducible k-points. The sums over the Fermi surface are at 300 K, without spin–orbit coupling. The plasma frequency is Drude's, unscreened. All electrons are taken to have one mean free path λ, which isn't calculated. Correlations that make electrons heavier are left out."], "structure": {"cell": {"a": 3.209, "c": 22.271}, "sites": [["Nb", "4e", 0, 0, 0.1679], ["Nb", "4f", "1/3", "2/3", 0.0597], ["C", "2a", 0, 0, 0], ["C", "4f", "1/3", "2/3", 0.6158], ["S", "2c", "1/3", "2/3", 0.25]], "relaxed_in": "r²SCAN", "starting_structure": "a calculated one from the Open Quantum Materials Database"}, "values": {"plasma_frequency_eV": 4.48, "rms_fermi_velocity_1e5_m_per_s": 5.28, "resistivity_times_mean_free_path_1e-16_ohm_m2": 13.5, "lowest_plasma_frequency_eV": 2.95, "highest_plasma_frequency_eV": 5.07, "resistivity_times_mean_free_path_along_best_axis_1e-16_ohm_m2": 10.8, "resistivity_times_mean_free_path_along_worst_axis_1e-16_ohm_m2": 27.1}, "ground_state": {"method": "r²SCAN", "program": "dft", "energy_above_hull_meV_per_atom": 36, "magnetic_order": "none"}, "notes_on_the_results": {"notes": ["The plasma frequency is 5.07 eV in the ab plane and 2.95 along c, with a root mean square of 4.48. On their own k-mesh, these sums have 0.34 states per eV and atom at the Fermi level.", "The resistivity times λ is 10.8 × 10⁻¹⁶ Ω m² in the ab plane and 27.1 along c, with a harmonic mean of 13.5."]}, "run_times": {"this_property": ["r²SCAN single point with band energies, 23 runs (16 atoms, 288 k-points): from 8 s (bands at 54 k-points) to 97 s (bands at 1,372 k-points) on 16 vCPUs, summing to 12 min.", "BoltzTraP2, band interpolation and Boltzmann transport, 5 runs (16 atoms, 9 bands): from 6 s (54 irreducible k-points) to 23 s (1,500 irreducible k-points) on 4 vCPUs (Intel Xeon), summing to 51 s.", "BoltzTraP2, band interpolation and Boltzmann transport, 2 runs (16 atoms, 9 bands): 1.7 min (4,116 irreducible k-points) and 12 min (10,440 irreducible k-points) on 32 vCPUs (AMD EPYC).", "Together these used 11 vCPU-hours."]}}